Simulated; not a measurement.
{"formula": "SrCaO2", "space_group": "I4_1/amd", "property": "electric field gradients and quadrupole couplings", "method": {"name": "r²SCAN", "program": "dft", "known_error": "In our tests on 74 crystals, 83 quadrupole couplings of various elements lay typically 10% from the measured ones, and within 25% four times in five, though small ones can be far off."}, "notes": ["The gradients are for atoms at rest. Vzz is the tensor's principal value of largest size. A coupling is the size of eQVzz/h, for the isotope's tabulated quadrupole moment Q (Stone, IAEA, INDC(NDS)-0833, 2021).", "The remaining notes are on the crystal's structure and ground state.", "The gap in r²SCAN is typically 20 to 30% too narrow, by our tests."], "caution": "The crystal's structure or ground state is in some doubt; see the notes after the results.", "structure": {"origin_choice": 2, "cell": {"a": 5, "c": 9.926}, "sites": [["Sr", "4a", 0, 0.75, 0.125], ["Ca", "4b", 0, 0.25, 0.375], ["O", "8e", 0, 0.25, 0.1351]], "relaxed_in": "r²SCAN", "starting_structure": "a calculated one from the Alexandria database"}, "values": {"sites": {"Sr": {"Vzz_1e21_V_per_m2": 3.82, "asymmetry": 0.0, "isotope": "87Sr", "quadrupole_coupling_size_MHz": 28.2, "highest_NQR_line_MHz": 4.7}, "Ca": {"Vzz_1e21_V_per_m2": -2.56, "asymmetry": 0.0, "isotope": "43Ca", "quadrupole_coupling_size_MHz": 2.53, "highest_NQR_line_MHz": 0.542}, "O": {"Vzz_1e21_V_per_m2": 1.72, "asymmetry": 0.76, "Vzz_axis": "at right angles to c (towards a neighbouring Ca)", "isotope": "17O", "quadrupole_coupling_size_MHz": 1.06, "highest_NQR_line_MHz": 0.292}}}, "ground_state": {"method": "r²SCAN", "program": "dft", "energy_above_hull_meV_per_atom": 35, "magnetic_order": "none"}, "notes_on_the_results": {"notes": ["By Löwdin's projections, O's p orbital along the axis of Vzz holds 1.66 electrons, and the two across it 1.69 each on average. These counts move charge from anions to cations, so they compare only between sites with like neighbours, and to about 0.03 electron. In our tests an imbalance of under 0.2 electron followed the gradient poorly.", "The remaining notes are on the crystal's structure and ground state.", "Another structure of this formula, one from Alexandria in space group R-3m, lies 6 meV per atom below the crystal."]}, "run_times": {"this_property": ["r²SCAN single point with electric field gradients (8 atoms, 400 k-points): 5 s on 4 vCPUs (AMD EPYC).", "r²SCAN single point (8 atoms, 400 k-points): 6 s on 4 vCPUs (AMD EPYC).", "Together these used 44 vCPU-seconds."]}}